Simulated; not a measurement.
{"material": "amorphous SiO₂/largely crystalline HfO₂ with an oxide layer of 75% Sr and 25% Al", "family": "dipole layers between amorphous silica and largely crystalline hafnia", "design": {"dopant": "Al", "codopant": "Sr", "share": 75}, "added_cations_1e14_per_cm2": {"Al": 1.81, "Sr": 5.44}, "method": "Learned potentials made this structure. NEP89 quenched the two films, and PET-MAD relaxed them, and then, with every mass set to 25 u, melted the middle of the stack at 5000 K, held it at 3200 K for 4.5 ps, cooled it to 1400 K in 9 ps and then to 100 K, and relaxed it. r²SCAN at 500 eV (PAW, Γ point, dipole correction) then relaxed it for up to 12 steps, towards 0.12 eV/Å. Atoms tagged 0 stayed where the potentials put them, and those tagged 2 moved as one body. The undoped stacks' and crystalline oxides' values were calculated beforehand in the DFT code, with the same PAW files. A threshold shift is the vacuum step of a blank, which is the same stack with a layer of HfO₂, less this stack's.", "check_against_measurements": "This method missed its check: for six elements, differences between mean shifts were 0.32 V off, where 0.25 was allowed and predicting no change gives 0.44. That supports a large change's direction, and not its size. The other quantities are unchecked. Measured with Al alone, in other stacks: +40 mV for each 10¹⁴/cm² (Suarez-Segovia et al., IEEE Electron Device Letters), and +0.12 V for 0.56 nm of its oxide (Zheng et al., IEEE Transactions on Electron Devices, 2022). Measured with Sr alone, in other stacks: the most negative of five caps of unknown dose (Kirsch et al., Applied Physics Letters, 2008), whose shifts were 0.25 to 0.6 V in size (Sivasubramani et al., VLSI Symposium 2007).", "limits": "There is no silicon channel, gate metal or fixed charge, and the layer was put at the interface by hand. The potentials have no explicit long-range electrostatics. PET-MAD's energies favour large dipoles more than r²SCAN's do, so it probably exaggerates differences between layers. The slab's free faces can set its gap. The melt's height is fixed by an assumed volume for each oxide, which the added thickness mostly repeats.", "note": "This is one small glass. Its step scatters from glass to glass by 0.6 to 1.2 V, depending on the layer, so only the mean of many is a prediction. A state's shares are as the DFT code divides it among the atoms, and another division would give other shares.", "zero_of_the_shifts": "The blank only adds HfO₂ to HfO₂, which should shift nothing, yet its vacuum step lies 0.26 ± 0.05 V from that of the stack with no layer, for an unknown cause. So the zero of these shifts is unsure by about that much, and those from the blank were mostly more negative than the measured ones.", "threshold_shift_of_all_cells_V": {"mean": -0.864, "standard_error": 0.083, "cells": 128, "mean_from_the_stack_with_no_layer": -0.599}, "r2SCAN": {"vacuum_step_hafnia_less_silica_eV": -0.205, "slab_gap_eV": 3.868, "highest_filled_state_shares": {"Si": 0.0, "O": 0.94, "Hf": 0.03, "Sr": 0.03, "Al": 0.0}, "lowest_empty_state_shares": {"Si": 0.13, "O": 0.61, "Hf": 0.01, "Sr": 0.24, "Al": 0.01}, "threshold_shift_V": -1.035, "largest_force_left_eV_per_angstrom": 0.096, "dopants": {"Al": {"effective_coordination_number": 3.98, "oxygen_bond_angstrom": 1.752, "share_of_its_oxygens_on_Si": 0.62, "share_of_its_oxygens_on_Hf": 0.25}, "Sr": {"effective_coordination_number": 5.13, "oxygen_bond_angstrom": 2.481, "share_of_its_oxygens_on_Si": 0.61, "share_of_its_oxygens_on_Hf": 0.43}}, "Si_O_Si_bridges": 42, "oxygens_on_one_Si": 12, "O_O_bonds": 0}, "structure_from_the_learned_potentials": {"cell_angstrom": [10.5, 10.5, 29.0], "elements": "Si Si O O O O Si Si O Si Si Si O O Si O O O O O Si Si Si O Si Si O O Si Si O Si O O O O O Si Si O O O O O O O O O O O Si O Si O O O Si O O O Si O O O O O O O O Si Si O O O O O Hf Hf Hf O O O Hf O O O O O Hf O Hf O Hf O O O O Hf O O Hf O Hf Hf Hf O O Hf Hf O Hf O O O O O Hf O O O O O Hf Hf Hf O Hf O Hf O O O O O O Hf O O O O O Hf O Hf Sr O O Sr O Sr Sr O O O Al O O Sr Sr Al O", "tags": "11101110100010000010101010011111000100001110011001001010010111100110010111211111121212222121212112221222111211222212111221212112221111222222112111111111111111111", "positions_angstrom": [[3.268, 0.626, 16.265], [8.169, 1.03, 9.281], [2.34, 5.943, 9.731], [2.651, 1.291, 7.256], [4.442, 0.556, 15.176], [0.004, 10.23, 15.522], [3.722, 3.798, 12.861], [8.625, 1.405, 6.146], [0.676, 7.817, 14.823], [2.862, 2.906, 7.186], [1.826, 6.92, 8.539], [10.411, 3.842, 6.097], [1.473, 3.986, 10.782], [6.499, 3.457, 7.42], [7.624, 4.631, 7.464], [4.256, 3.054, 6.265], [7.015, 5.874, 6.64], [8.949, 10.359, 5.724], [2.42, 9.662, 16.123], [7.37, 8.236, 5.598], [0.265, 0.885, 10.296], [3.783, 0.12, 7.294], [2.817, 4.404, 9.999], [3.461, 9.398, 6.262], [1.201, 9.306, 14.982], [7.291, 8.768, 8.804], [8.755, 1.414, 7.79], [7.66, 3.106, 12.955], [7.858, 3.572, 11.411], [6.899, 5.947, 9.901], [0.231, 1.764, 11.722], [5.037, 0.971, 13.689], [2.096, 7.242, 5.393], [6.136, 8.044, 7.914], [7.091, 1.838, 5.66], [4.502, 10.428, 12.639], [9.135, 4.276, 7.01], [0.604, 6.722, 5.88], [6.324, 7.329, 6.451], [3.176, 3.6, 8.645], [2.207, 3.68, 13.371], [1.659, 0.151, 10.226], [7.702, 2.282, 10.3], [7.843, 4.937, 9.028], [9.776, 2.42, 5.515], [7.449, 7.583, 10.006], [1.512, 8.386, 9.138], [1.421, 3.504, 6.68], [3.222, 7.095, 7.716], [7.054, 5.011, 11.318], [3.409, 7.758, 6.238], [8.639, 8.682, 7.845], [7.528, 2.223, 14.345], [4.869, 7.239, 5.729], [3.179, 8.709, 11.113], [10.0, 7.893, 5.616], [8.78, 8.806, 6.197], [1.799, 9.995, 13.613], [7.026, 10.352, 9.052], [5.365, 6.003, 9.616], [0.155, 3.16, 10.786], [4.565, 2.47, 13.291], [0.158, 2.277, 9.407], [5.224, 0.85, 7.069], [3.758, 9.966, 8.755], [9.42, 4.037, 11.249], [3.876, 4.176, 11.224], [0.204, 5.249, 5.26], [0.657, 6.54, 7.498], [2.608, 9.404, 9.782], [5.748, 2.313, 6.548], [9.361, 0.151, 10.042], [3.507, 4.151, 17.979], [6.204, 2.532, 20.046], [7.9, 2.529, 23.735], [8.976, 9.63, 19.586], [7.391, 6.001, 18.241], [4.784, 4.218, 19.609], [4.812, 7.793, 19.654], [3.496, 7.896, 18.083], [3.764, 0.416, 17.788], [2.65, 6.033, 23.728], [10.072, 7.705, 19.574], [10.342, 2.532, 23.677], [8.9, 2.531, 19.786], [7.902, 6.027, 23.73], [2.644, 9.532, 23.732], [10.296, 7.784, 21.721], [9.047, 7.781, 23.307], [1.162, 0.747, 18.251], [6.46, 9.528, 22.207], [0.931, 2.597, 20.021], [9.048, 0.778, 23.309], [0.927, 6.03, 20.028], [7.573, 4.275, 21.918], [6.404, 0.799, 18.174], [8.688, 7.673, 17.978], [3.794, 0.78, 23.308], [5.046, 0.779, 21.723], [7.575, 0.776, 21.921], [2.146, 2.645, 18.307], [5.046, 7.778, 21.721], [3.794, 7.782, 23.304], [3.796, 4.281, 23.309], [10.115, 0.85, 19.566], [6.213, 9.538, 20.085], [6.175, 6.042, 19.993], [1.21, 6.034, 22.201], [7.452, 9.491, 18.278], [8.898, 6.033, 19.837], [6.46, 6.028, 22.206], [7.574, 7.78, 21.919], [5.046, 4.279, 21.724], [10.297, 0.78, 21.722], [0.921, 9.473, 20.096], [10.343, 6.033, 23.675], [2.366, 6.029, 18.132], [8.996, 1.644, 14.743], [3.654, 2.377, 19.69], [2.324, 7.784, 21.913], [2.325, 0.783, 21.916], [3.659, 9.585, 19.937], [6.459, 2.526, 22.208], [7.514, 2.61, 18.295], [1.208, 9.533, 22.202], [8.986, 1.143, 17.682], [4.934, 0.745, 19.612], [10.338, 9.533, 23.677], [1.211, 2.532, 22.204], [2.649, 2.532, 23.733], [2.411, 1.982, 16.204], [6.866, 6.25, 16.273], [8.661, 4.34, 17.981], [6.144, 4.208, 18.122], [5.085, 9.528, 23.675], [9.047, 4.277, 23.305], [5.091, 2.528, 23.681], [5.093, 6.032, 23.681], [7.895, 9.529, 23.74], [2.325, 4.282, 21.918], [3.683, 5.996, 19.71], [10.055, 4.364, 19.565], [10.297, 4.278, 21.719], [2.202, 9.435, 18.518], [2.144, 6.036, 14.224], [3.68, 7.877, 13.707], [3.104, 6.074, 16.291], [0.875, 1.851, 14.099], [0.974, 7.766, 18.078], [4.732, 6.694, 11.751], [4.77, 7.901, 15.968], [7.834, 9.67, 16.253], [0.974, 4.318, 18.032], [6.931, 2.843, 15.697], [9.016, 0.454, 16.057], [6.127, 7.949, 18.124], [4.402, 5.071, 13.576], [8.846, 7.602, 15.636], [5.118, 4.413, 15.893], [3.23, 9.272, 12.8], [6.635, 0.933, 13.85]]}, "structure_after_r2SCAN": {"cell_angstrom": [10.5, 10.5, 29.0], "elements": "Si Si O O O O Si Si O Si Si Si O O Si O O O O O Si Si Si O Si Si O O Si Si O Si O O O O O Si Si O O O O O O O O O O O Si O Si O O O Si O O O Si O O O O O O O O Si Si O O O O O Hf Hf Hf O O O Hf O O O O O Hf O Hf O Hf O O O O Hf O O Hf O Hf Hf Hf O O Hf Hf O Hf O O O O O Hf O O O O O Hf Hf Hf O Hf O Hf O O O O O O Hf O O O O O Hf O Hf Sr O O Sr O Sr Sr O O O Al O O Sr Sr Al O", "tags": "11101110100010000010101010011111000100001110011001001010010111100110010111211111121212222121212112221222111211222212111221212112221111222222112111111111111111111", "positions_angstrom": [[3.362, 0.696, 16.177], [8.162, 1.039, 9.283], [2.338, 5.948, 9.72], [2.651, 1.291, 7.256], [4.523, 0.568, 15.07], [0.089, 10.374, 15.459], [3.752, 3.899, 12.846], [8.625, 1.405, 6.146], [0.714, 7.942, 14.753], [2.862, 2.906, 7.186], [1.826, 6.92, 8.539], [10.411, 3.842, 6.097], [1.502, 3.974, 10.759], [6.499, 3.457, 7.42], [7.624, 4.631, 7.464], [4.256, 3.054, 6.265], [7.015, 5.874, 6.64], [8.949, 10.359, 5.724], [2.486, 9.751, 16.042], [7.37, 8.236, 5.598], [0.256, 0.908, 10.284], [3.783, 0.12, 7.294], [2.839, 4.418, 9.994], [3.461, 9.398, 6.262], [1.253, 9.424, 14.918], [7.291, 8.768, 8.804], [8.755, 1.414, 7.79], [7.713, 3.196, 12.91], [7.883, 3.619, 11.366], [6.904, 5.962, 9.894], [0.223, 1.797, 11.699], [5.077, 1.066, 13.597], [2.096, 7.242, 5.393], [6.136, 8.044, 7.914], [7.091, 1.838, 5.66], [4.497, 10.594, 12.49], [9.135, 4.276, 7.01], [0.604, 6.722, 5.88], [6.324, 7.329, 6.451], [3.176, 3.6, 8.645], [2.232, 3.804, 13.339], [1.642, 0.168, 10.194], [7.707, 2.312, 10.271], [7.843, 4.937, 9.028], [9.776, 2.42, 5.515], [7.464, 7.592, 10.001], [1.507, 8.391, 9.12], [1.421, 3.504, 6.68], [3.222, 7.095, 7.716], [7.089, 5.066, 11.307], [3.409, 7.758, 6.238], [8.639, 8.682, 7.845], [7.567, 2.281, 14.274], [4.869, 7.239, 5.729], [3.176, 8.745, 11.094], [10.0, 7.893, 5.616], [8.78, 8.806, 6.197], [1.847, 10.11, 13.544], [7.026, 10.352, 9.052], [5.376, 6.017, 9.587], [0.172, 3.18, 10.752], [4.601, 2.592, 13.311], [0.16, 2.288, 9.377], [5.224, 0.85, 7.069], [3.758, 9.966, 8.755], [9.443, 4.085, 11.174], [3.909, 4.214, 11.197], [0.204, 5.249, 5.26], [0.657, 6.54, 7.498], [2.593, 9.42, 9.768], [5.748, 2.313, 6.548], [9.353, 0.168, 10.046], [3.583, 4.261, 17.893], [6.284, 2.629, 19.944], [7.979, 2.63, 23.63], [9.062, 9.731, 19.477], [7.472, 6.085, 18.151], [4.866, 4.312, 19.514], [4.895, 7.889, 19.558], [3.574, 7.987, 18.0], [3.876, 0.473, 17.684], [2.729, 6.135, 23.624], [10.152, 7.807, 19.466], [10.42, 2.633, 23.573], [8.986, 2.626, 19.697], [7.981, 6.129, 23.625], [2.722, 9.634, 23.628], [10.374, 7.886, 21.616], [9.125, 7.882, 23.203], [1.26, 0.847, 18.153], [6.538, 9.63, 22.103], [1.018, 2.705, 19.91], [9.126, 0.879, 23.205], [1.011, 6.125, 19.909], [7.652, 4.376, 21.813], [6.496, 0.89, 18.076], [8.768, 7.767, 17.864], [3.872, 0.881, 23.203], [5.124, 0.88, 21.618], [7.654, 0.878, 21.817], [2.232, 2.747, 18.213], [5.125, 7.879, 21.616], [3.872, 7.883, 23.2], [3.875, 4.382, 23.205], [10.204, 0.95, 19.465], [6.302, 9.629, 19.974], [6.258, 6.14, 19.89], [1.289, 6.135, 22.097], [7.533, 9.571, 18.182], [8.978, 6.132, 19.725], [6.539, 6.129, 22.102], [7.653, 7.881, 21.815], [5.124, 4.38, 21.62], [10.376, 0.881, 21.617], [0.996, 9.573, 19.992], [10.421, 6.134, 23.57], [2.441, 6.13, 18.058], [9.037, 1.713, 14.649], [3.741, 2.459, 19.572], [2.402, 7.885, 21.809], [2.404, 0.884, 21.812], [3.74, 9.684, 19.852], [6.538, 2.627, 22.103], [7.596, 2.7, 18.214], [1.286, 9.634, 22.098], [9.075, 1.243, 17.584], [5.022, 0.832, 19.513], [10.417, 9.634, 23.572], [1.289, 2.633, 22.1], [2.727, 2.634, 23.629], [2.541, 2.074, 16.101], [6.926, 6.316, 16.178], [8.748, 4.43, 17.874], [6.223, 4.302, 18.026], [5.163, 9.63, 23.57], [9.126, 4.378, 23.2], [5.169, 2.63, 23.577], [5.171, 6.134, 23.576], [7.974, 9.63, 23.636], [2.403, 4.383, 21.813], [3.768, 6.092, 19.621], [10.136, 4.458, 19.458], [10.375, 4.379, 21.615], [2.287, 9.53, 18.438], [2.178, 6.176, 14.168], [3.763, 8.012, 13.652], [3.177, 6.18, 16.202], [0.924, 1.968, 14.092], [1.056, 7.871, 17.982], [4.718, 6.785, 11.718], [4.836, 7.996, 15.897], [7.903, 9.752, 16.144], [1.046, 4.406, 17.912], [6.966, 2.894, 15.619], [9.075, 0.539, 15.975], [6.202, 8.038, 18.02], [4.435, 5.194, 13.51], [8.869, 7.658, 15.504], [5.173, 4.495, 15.822], [3.276, 9.395, 12.752], [6.678, 1.019, 13.706]]}, "run_times": ["melt and quench of 2 cells with the learned potential PET-MAD, 64 runs (161 atoms): 2,512 to 5,317 s each on 4 vCPUs (AMD EPYC, Intel Xeon).", "r²SCAN relaxation, 128 runs (161 atoms): 124 to 1,238 s each on 16 vCPUs (AMD EPYC, Intel Xeon).", "HSE06 single point, 4 runs (161 atoms): 548 to 778 s each on 16 vCPUs (AMD EPYC, Intel Xeon)."]}